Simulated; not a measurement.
{"formula": "Cs2Ca2BiSb", "space_group": "P4mm", "property": "refractive index and optical absorption", "method": {"name": "r²SCAN+rVV10 by independent particles, moved to HSE06's gap, without excitons, local fields, phonons or spin–orbit coupling", "program": "dft", "known_error": "In our tests on 54 crystals with direct gaps over 1.2 eV, it missed the refractive index measured below the gap by 3% on average, while Abbe numbers were about a quarter too high, and absorption near the edge was often only half the measured."}, "notes": ["If p, d or f levels of Bi and Sb form a band edge, spin–orbit coupling mixes them, which can shrink the spread between polarisations.", "The onsets share the error of HSE06's gap. In our tests on 56 compounds of Tl, Pb or Bi, HSE06 without spin–orbit coupling missed the measured gap by 0.5 eV on average, and was usually too wide.", "The remaining notes are on the crystal's structure and ground state.", "Without spin–orbit coupling, the gap in r²SCAN+rVV10 of a compound of Pb, Bi or Po can be far wider than the real one, as it is in PbTe and Bi₂Te₃.", "With spin–orbit coupling a gap in r²SCAN+rVV10 is usually too narrow, so it needn't be nearer the real one than the gap without."], "caution": "Some of these results are doubtful; see the notes after them.", "values": {"refractive_index_at_long_wavelengths": 2.54, "electronic_permittivity": 6.44, "refractive_index_at_589_nm": 3.15, "birefringence_at_long_wavelengths": 0.003, "birefringence_at_589_nm": 0.001, "abbe_number": null, "onset_of_direct_absorption_at_1_per_μm_eV": 2.17, "onset_above_band_gap_eV": 0.18, "onset_of_direct_absorption_at_10_per_μm_eV": 2.45, "direct_absorption_at_589_nm_per_μm": 0.44, "efficiency_of_an_ideal_solar_cell_0.5_μm_thick_by_direct_absorption_percent": 17.7}, "structure": {"cell": {"a": 5.442, "c": 8.81}, "sites": [["Cs", "1a", 0, 0, 0], ["Cs", "1b", 0.5, 0.5, 0.2681], ["Ca", "2c", 0.5, 0, 0.6385], ["Bi", "1a", 0, 0, 0.4442], ["Sb", "1b", 0.5, 0.5, 0.8224]], "relaxed_in": "r²SCAN+rVV10", "starting_structure": "a calculated one from the Open Quantum Materials Database"}, "ground_state": {"method": "r²SCAN+rVV10", "program": "dft", "energy_above_hull_meV_per_atom": 1, "magnetic_order": "none"}, "notes_on_the_results": {"notes": ["Every transition is moved up by 0.14 eV, which makes the least direct gap 2.08 eV, as in HSE06. The band gap in HSE06 is 1.98 eV, and without phonons nothing is absorbed between the two.", "The transition across r²SCAN+rVV10's least direct gap, at Γ, is allowed: its Kane energy 2|p|²/m is 3.20 eV, as a mean over polarisations (4.8 across c and 0.00 along c). That is summed over the 2 transitions within about 0.03 eV of the lowest.", "Some polarisation reaches 1 per μm at 2.13 eV, and at 2.29 eV all of them do, a spread of 0.17 eV. By axis, it is first reached at 2.13 eV across c and 2.29 eV along c.", "Up to 9 eV, the mean ε₂, smoothed by 0.1 eV, has peaks of 12 at 3.4 eV, 11 at 4.0 eV and 2.4 at 7.0 eV.", "Light of 589 nm lies above the direct gap, so the index there is the real part of a complex one, which we haven't tested and which can change fast with the wavelength. The mean index rises by 0.6664 from 656 to 486 nm, for an Abbe number of 3.2, which doesn't count, since the crystal absorbs at or near those wavelengths.", "Sunlight (AM1.5G) offers 14.9 mA/cm² above the band gap of 1.98 eV, of which a film 500 nm thick on a mirror, with no reflection at its front, absorbs 11.4 by direct transitions. With only the radiative loss of a perfect absorber with that gap, a film's efficiency would be 17.7%.", "Spin–orbit coupling, which is left out, narrows the least direct gap by 0.45 eV, and may move the onsets by as much. The absorption at 589 nm could then be much stronger. A solar cell's efficiency could be far from this one."]}, "run_times": {"this_property": ["HSE06 single point with band energies (6 atoms, 75 k-points, bands at 5 k-points): 14 s on 16 vCPUs (Intel Xeon).", "r²SCAN+rVV10 single point with independent-particle optics (6 atoms, 64 k-points, 88 bands, k·p interpolation between the k-points): 28 s on 4 vCPUs (AMD EPYC).", "r²SCAN+rVV10 single point with independent-particle optics (6 atoms, 64 k-points, 1 k-point for the optics, 25 empty bands): 16 s on 4 vCPUs (AMD EPYC).", "Together these used 6.7 vCPU-minutes."]}}